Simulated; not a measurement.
{"formula": "Ho3Cu3Sb4", "space_group": "I-43d", "property": "Bader charges", "method": {"name": "r²SCAN, with Bader's analysis of the density", "program": "our DFT code", "known_error": "In our tests on ten compounds of lanthanides with 4f in the core, our DFT code's charge on the lanthanide was 0.03 to 0.08 e higher than VASP's, and no other element's differed by more."}, "notes": ["A Bader charge is not an oxidation state: in a salt it's usually smaller, and in an alloy it also counts how the atoms share the space.", "Our own script averages the atoms' charges, and gives any maximum of the density on a bond between two like atoms of a non-metal or metalloid to those atoms.", "The values leave out spin–orbit coupling.", "The remaining notes are on the crystal's structure and ground state.", "Ho is calculated as trivalent, with its 4f electrons held in the core, so their moment and levels are left out. Its PAW file is pslibrary's, regenerated with an added f projector that was set by agreement with VASP.", "With spin–orbit coupling a gap in r²SCAN is usually too narrow, so it needn't be nearer the real one than the gap without.", "The ground state's values with spin–orbit coupling are our DFT code's without it, plus the changes that VASP finds in r²SCAN, since our DFT code can't add it with our PAW files that hold 4f electrons in the core."], "caution": "The crystal's structure or ground state is in some doubt; see the notes after the results.", "values": {"mean_charges_e": {"Ho": 1.63, "Cu": -0.49, "Sb": -0.86}, "mean_basin_volumes_Å3": {"Ho": 16.7, "Cu": 15.8, "Sb": 29.4}}, "structure": {"cell": {"a": 9.512}, "sites": [["Ho", "12a", 0.375, 0, 0.25], ["Cu", "12b", 0.875, 0, 0.25], ["Sb", "16c", 0.0788, 0.0788, 0.0788]], "relaxed_in": "r²SCAN", "starting_structure": "a calculated one from the Materials Project"}, "ground_state": {"method": "r²SCAN", "program": "our DFT code", "energy_above_hull_meV_per_atom": 0, "magnetic_order_without_4f_moments": "none"}, "notes_on_the_results": {"notes": ["The remaining notes are on the crystal's structure and ground state.", "The ground state's band edges weren't searched for again with spin–orbit coupling, so its gap with that may be too wide.", "Without spin–orbit coupling, a narrow gap in r²SCAN of a compound of Sb, Te, Hg or Tl can be too wide as well as too narrow."]}, "run_times": {"this_property": ["Our DFT code, r²SCAN single point with Bader charges (20 atoms, 5×5×5 k-mesh): 63 s on 4 vCPUs (AMD EPYC)."]}}